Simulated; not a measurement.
{"formula": "Ba4Mg3Zn", "space_group": "P4/mmm", "property": "optical response and colour of a metal", "method": {"name": "r²SCAN", "program": "dft", "known_error": "In our tests on 21 metals, its reflectance near 633 nm missed the measured one by 4 percentage points in the median, but by 19 to 28 in copper, TiN and AuAl₂, and in an earlier test by 38 in VN."}, "notes": ["The spectrum is that of independent particles, without local fields or spin–orbit coupling. The free electrons' damping isn't calculated, but taken as 0.1 eV. The transitions between bands are smeared by 0.1 eV, and their lifetimes, which would smooth peaks and dips, are left out.", "A reflectance is a flat surface's at normal incidence, and the colour is that of its mirror reflection in daylight. They and ε are means over polarisations. The film is free-standing and has that mean ε, and the sunlight is AM1.5G. The sphere is far smaller than the wavelength, and a value for a range is a mean over photon energy. The dip is the lowest clear local minimum from 390 to 750 nm, and its place is only rough.", "The lowest plasmon is taken as the first energy at which ε₁ rises through zero with an ε₂ under 2, or under 5 if that zero is sharp. The strongest peak of energy loss can lie far higher."], "values": {"unscreened_plasma_energy_of_free_electrons_eV": 3.75, "least_unscreened_plasma_energy_over_polarisations_eV": 3.42, "polarisation_of_plasmon_and_onset": "across c", "lowest_plasmon_eV": 7.82, "interband_onset_eV": null, "reflectance_percent": {"450 nm": 52, "550 nm": 55, "633 nm": 51, "650 nm": 49}, "permittivity_at_633_nm": {"ε1": -2.1, "ε2": 13}, "dip_in_reflectance": {"wavelength_nm": 700, "reflectance_percent": 47}, "interband_ε2": {"0.5 eV": 42, "0.75 eV": 34, "1 eV": 21, "1.25 eV": 11, "1.5 eV": 9.3, "2 eV": 13, "3 eV": 6.7, "5 eV": 2.1}, "plasmonic_quality_−ε1/ε2_at_633_nm": 0.16, "colour_CIELAB": {"L*": 79, "a*": -4, "b*": 2, "C*": 5}, "sunlight_absorbed_by_an_opaque_piece_percent": 41, "daylight_through_a_10_nm_film_percent": 35, "width_of_hyperbolic_range_eV": 0.0, "absorption_of_a_small_sphere_in_water_um2_per_um3": {"400 to 700 nm": 30, "700 to 1350 nm": 10}, "mean_interband_ε2_from_800_to_2500_nm": 22}, "structure": {"cell": {"a": 4.254, "c": 17.586}, "sites": [["Ba", "2g", 0, 0, 0.1284], ["Ba", "2g", 0, 0, 0.3895], ["Mg", "1c", 0.5, 0.5, 0], ["Mg", "2h", 0.5, 0.5, 0.257], ["Zn", "1d", 0.5, 0.5, 0.5]], "relaxed_in": "r²SCAN", "starting_structure": "a calculated one from the Alexandria database"}, "ground_state": {"method": "r²SCAN", "program": "dft", "energy_above_hull_meV_per_atom": 36, "magnetic_order": "none"}, "notes_on_the_results": {"notes": ["The free electrons' plasma energy is 3.75 eV (3.9 across c and 3.4 along c). The plasmon is given for light polarised across c, where the crystal conducts best. With the transitions between bands, the lowest plasmon lies at 7.82 eV, where that polarisation's ε₁ rises through zero and ε₂, with the free electrons' part, is 0.55. By axis, the lowest plasmons are: 7.82 eV across c and 7.93 eV along c.", "Up to 8 eV, the mean ε₂ of the transitions between bands has a local peak of 13 at 2.0 eV. For light polarised across c, the ε₂ of the transitions between bands is already over 1 at 0.3 eV, the lowest energy that is looked at, so no onset is given. A clear window, in which it stays under 1 just above the plasmon, is looked for only where the plasmon lies under 5 eV.", "At 633 nm, depending on the polarisation, it reflects 50% across c and 53% along c, a contrast of 3 points.", "Between 0.5 and 5 eV, a small sphere of it in water absorbs with its most prominent peak at 4.76 eV, where its cross-section for each volume is 161 μm² per μm³ and ε is −2.4 + 2.4i for the polarisation that absorbs most. The sphere's plasmon needs ε₁ near −3.5 and a small ε₂.", "From 7.83 eV to 7.92 eV, ε₁ is negative for one polarisation and positive for another. But to count as hyperbolic it has to be larger in size than ε₂ in both, and no such range is 0.05 eV wide. Within that stretch it comes nearest at 7.87 eV, where ε is 0.03 + 0.55i across c and −0.03 + 0.59i along c."]}, "run_times": {"this_property": ["r²SCAN single point with independent-particle optics (8 atoms, 196 k-points, 98-point k-mesh for the optics, 148 bands, k·p interpolation between the k-points): 53 s on 4 vCPUs (AMD EPYC)."]}}